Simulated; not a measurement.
{"formula": "Sr5Ga2Bi", "space_group": "I4/mcm", "property": "electric field gradients and quadrupole couplings", "method": {"name": "r²SCAN", "program": "dft", "known_error": "In our tests on 74 crystals, none a known magnet or with a U, 83 quadrupole couplings lay typically 10% from the measured ones, but small ones can be far off, and in four salts with nearly degenerate d orbitals Fe's Mössbauer splittings were mostly 1.6 to 3 times too large."}, "notes": ["The gradients are for atoms at rest. Vzz is the tensor's principal value of largest size. A coupling is the size of eQVzz/h, for the isotope's tabulated quadrupole moment Q (Stone, IAEA, INDC(NDS)-0833, 2021, and for Bi arXiv:2503.19488). A site's number counts its element's sites in the structure's order. The gradients are calculated with harder PAW data than usual, which can change the gradients at elements other than Bi by about a tenth.", "Spin–orbit coupling is left out, which can move the gradients at and beside Bi. In our tests it moved some heavy elements' by next to nothing, and Bi's in Bi₂Se₃ by over half.", "The gradients are those of the magnetic state, whose order, uneven filling of the orbitals or slight distortion can give a site a gradient or an asymmetry that the structure's symmetry forbids. Where it makes a site's atoms differ, the largest is given. An NQR line leaves out the hyperfine field of that order, which would split it."], "caution": "Some of these results are doubtful; see the notes after them.", "values": {"sites": {"Sr1": {"Vzz_1e21_V_per_m2": 7.08, "asymmetry": 0.0, "isotope": "87Sr", "quadrupole_coupling_size_MHz": 52.2, "highest_NQR_line_MHz": 8.71}, "Sr2": {"Vzz_1e21_V_per_m2": -2.73, "asymmetry": 0.24, "isotope": "87Sr", "quadrupole_coupling_size_MHz": 20.1, "highest_NQR_line_MHz": 3.34}, "Ga": {"Vzz_1e21_V_per_m2": 4.28, "asymmetry": 0.48, "isotope": "69Ga", "quadrupole_coupling_size_MHz": 17.7, "highest_NQR_line_MHz": 9.17}, "Bi": {"Vzz_1e21_V_per_m2": 6.44, "asymmetry": 0.0, "Vzz_axis": "along c (towards a neighbouring Sr)", "isotope": "209Bi", "quadrupole_coupling_size_MHz": 65.7, "highest_NQR_line_MHz": 11.0}}}, "structure": {"cell": {"a": 8.565, "c": 15.651}, "sites": [["Sr", "4c", 0, 0, 0], ["Sr", "16l", 0.1747, 0.6747, 0.1386], ["Ga", "8h", 0.3924, 0.8924, 0], ["Bi", "4a", 0, 0, 0.25]], "relaxed_in": "r²SCAN", "starting_structure": "a calculated one from the Alexandria database"}, "ground_state": {"method": "r²SCAN", "program": "dft", "energy_above_hull_meV_per_atom": 0, "magnetic_order": "ferromagnetic", "kind_of_order_is_decided_in_this_method": false}, "notes_on_the_results": {"notes": ["By Löwdin's projections, Bi's p orbital along the axis of Vzz holds 1.30 electrons, and the two across it 1.33 each on average. These counts move charge from anions to cations, so they compare only between sites with like neighbours, and to about 0.03 electron. In our tests an imbalance of under 0.2 electron followed the gradient poorly.", "At Sr1, Sr2 and Ga, a coarser mesh of k-points may change the gradient by up to a quarter, or by 0.04 × 10²¹ V/m² where it is small.", "The remaining notes are on the crystal's structure and ground state.", "DFT often gives a metal weak moments that the real one lacks, so this one's may not be real."]}, "run_times": {"this_property": ["r²SCAN single point with electric field gradients, 2 runs (16 atoms, spin-polarised, 800 eV cutoff): 2.4 min (200 k-points) and 4.3 min (392 k-points) on 16 vCPUs (AMD EPYC).", "r²SCAN single point (16 atoms, 200 k-points, spin-polarised): 66 s on 16 vCPUs (AMD EPYC).", "Together these used 2.1 vCPU-hours."]}}